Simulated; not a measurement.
{"formula": "K2TlLaBr6", "space_group": "R3", "property": "orbital make-up of the electronic states", "method": {"name": "r²SCAN+rVV10, with Löwdin's projections of the states", "program": "our DFT code", "known_error": "In our tests on 61 crystals, our DFT code and VASP agreed within 0.05 eV on a centre and 1 point on a share nine times in ten, but another choice of orbitals often changes a share by 10 to 60% of itself, and typically moves a centre by 0.1 eV, or by 0.3 for an early metal's d and 0.7 for a metal's p."}, "notes": ["Our DFT code projects the states on free atoms' orbitals, made orthogonal by Löwdin's method, and our own script averages over energy, so counts and shares are approximate.", "A shell's centre is the mean energy of the middle 80% of its filled states, over all its element's atoms, and its marks are the means around their 10% and 90% points. Its count includes its share of the bonds, so a formally empty shell has one too.", "Energies are from the valence-band top, and states are counted down to −12 eV, or −17 for K 3p, Tl 6s, Tl 6p, La 5d and Br 4p. A shell may have gaps between its marks, so its centre is a mean and needn't be a level. Weight in a distant band can pull a mark far out, and the centre too.", "The shares of the highest filled and the lowest empty state are means over any states that are degenerate with them. Those within 0.3 eV can differ, since a flatter band nearby can outweigh that state.", "The rest of the states lies in shells that aren't named, such as most elements' outer s, or in no orbital, as between the atoms. Most metals' empty p shells aren't projected on, so their neighbours' counts and shares take in part of that weight.", "The d shell of La is wide enough to take in part of the neighbours' states, so its weight in the filled states can be too high.", "The f shell of La is empty in the free atom, so its count is mixed in from other states, and its weight in the filled states depends much on the projection.", "r²SCAN puts the empty f levels of La too low, so their share of the lowest empty states can be too high.", "These states are calculated without spin–orbit coupling, which would split Br 4p and Tl 6p.", "The remaining notes are on the crystal's structure and ground state.", "Without spin–orbit coupling, the gap in r²SCAN+rVV10 of a halide of Tl or Pb is typically about 10% too narrow.", "With spin–orbit coupling a gap in r²SCAN+rVV10 is usually too narrow, so it needn't be nearer the real one than the gap without."], "values": {"filled_shells": {"K 3p": {"electrons_per_atom": 6.0, "centre_eV": -12.17, "lower_mark_eV": -12.3, "upper_mark_eV": -12.1}, "Tl 6s": {"electrons_per_atom": 2.0, "centre_eV": -3.18, "lower_mark_eV": -4.2, "upper_mark_eV": -0.1}, "Tl 6p": {"electrons_per_atom": 0.8, "centre_eV": null, "lower_mark_eV": null, "upper_mark_eV": -1.2}, "La 5d": {"electrons_per_atom": 1.6, "centre_eV": null, "lower_mark_eV": null, "upper_mark_eV": -1.3}, "La 4f": {"electrons_per_atom": 0.2, "centre_eV": -1.1, "lower_mark_eV": -1.6, "upper_mark_eV": -0.5}, "Br 4p": {"electrons_per_atom": 5.5, "centre_eV": -1.4, "lower_mark_eV": -2.2, "upper_mark_eV": -0.8}}, "shares_within_0.3_eV_of_the_valence_band_top_percent": {"Br 4p": 69, "Tl 6s": 25, "La 5d": 2, "La 4f": 1, "the rest": 2}, "shares_within_0.3_eV_of_the_conduction_band_bottom_percent": {"La 4f": 96, "Br 4p": 1, "Tl 6p": 1, "the rest": 1}, "shares_of_the_highest_filled_state_percent": {"Br 4p": 68, "Tl 6s": 27, "La 4f": 2, "La 5d": 1, "the rest": 2}, "shares_of_the_lowest_empty_state_percent": {"La 4f": 99, "the rest": 1}}, "structure": {"cell": {"a": 8.135, "c": 20.445}, "sites": [["K", "3a", 0, 0, 0], ["K", "3a", 0, 0, 0.4861], ["Tl", "3a", 0, 0, 0.2085], ["La", "3a", 0, 0, 0.6971], ["Br", "9b", 0.0028, 0.381, 0.4371], ["Br", "9b", 0.0532, 0.6682, 0.2722]], "relaxed_in": "r²SCAN+rVV10", "starting_structure": "a calculated one from the Alexandria database"}, "ground_state": {"method": "r²SCAN+rVV10", "program": "our DFT code", "energy_above_hull_meV_per_atom": 76, "magnetic_order": "none"}, "notes_on_the_results": {"notes": ["Part of Tl 6p lies far down, among the s bands, which pull its lower mark down to −13.6 eV, and can pull its centre too, which comes out at −3.84 eV, so neither is given as a value.", "Part of La 5d lies far down, among the s bands, which pull its lower mark down to −13.0 eV, and can pull its centre too, which comes out at −2.95 eV, so neither is given as a value.", "The highest energy at which K 3p holds most of the states is −12.03 eV, and the next band begins 2.35 eV above that."]}, "run_times": {"this_property": ["Our DFT code, r²SCAN+rVV10 single point with density of states (10 atoms, 4×4×4 k-mesh, 9×9×9 k-mesh for the density of states): 68 s on 16 vCPUs (Intel Xeon)."]}}